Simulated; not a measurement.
{"formula": "RuCuZnAl", "space_group": "Pmmm", "property": "electric field gradients and quadrupole couplings", "method": {"name": "r²SCAN", "program": "dft", "known_error": "In our tests on 74 crystals, 83 quadrupole couplings of various elements lay typically 10% from the measured ones, and within 25% four times in five, though small ones can be far off."}, "notes": ["The gradients are for atoms at rest. Vzz is the tensor's principal value of largest size. A coupling is the size of eQVzz/h, for the isotope's tabulated quadrupole moment Q (Stone, IAEA, INDC(NDS)-0833, 2021)."], "caution": "Some of these results are doubtful; see the notes after them.", "structure": {"cell": {"a": 3.124, "b": 4.004, "c": 4.14}, "sites": [["Ru", "1a", 0, 0, 0], ["Cu", "1g", 0, 0.5, 0.5], ["Zn", "1d", 0.5, 0, 0.5], ["Al", "1f", 0.5, 0.5, 0]], "relaxed_in": "r²SCAN", "starting_structure": "a calculated one from the Alexandria database"}, "values": {"sites": {"Ru": {"Vzz_1e21_V_per_m2": 2.3, "asymmetry": 0.58, "isotope": "101Ru", "quadrupole_coupling_size_MHz": 25.6, "highest_NQR_line_MHz": 7.26}, "Cu": {"Vzz_1e21_V_per_m2": 4.87, "asymmetry": 0.37, "Vzz_axis": "along a", "isotope": "63Cu", "quadrupole_coupling_size_MHz": 25.9, "highest_NQR_line_MHz": 13.2}, "Zn": {"Vzz_1e21_V_per_m2": 4.93, "asymmetry": 0.48, "isotope": "67Zn", "quadrupole_coupling_size_MHz": 14.5, "highest_NQR_line_MHz": 4.19}, "Al": {"Vzz_1e21_V_per_m2": 2.38, "asymmetry": 0.75, "isotope": "27Al", "quadrupole_coupling_size_MHz": 8.44, "highest_NQR_line_MHz": 2.33}}}, "ground_state": {"method": "r²SCAN", "program": "dft", "energy_above_hull_meV_per_atom": 58, "magnetic_order": "none"}, "notes_on_the_results": {"notes": ["By Löwdin's projections, Cu's d orbitals hold 9.75 electrons, and dxy + dx²−y² − (dxz + dyz)/2 − dz² is −0.02, with z along the axis of Vzz. These counts move charge from anions to cations, so they compare only between sites with like neighbours, and to about 0.03 electron. A positive imbalance makes Vzz more positive, but uneven p orbitals, which aren't counted, often outweigh it.", "At Ru, Zn and Al, a coarser mesh of k-points may change the gradient by up to a quarter, or by 0.04 × 10²¹ V/m² where it is small."]}, "run_times": {"this_property": ["r²SCAN single point with electric field gradients, 2 runs (4 atoms): 14 s (7,410 k-points) and 24 s (19,000 k-points) on 16 vCPUs (AMD EPYC).", "r²SCAN single point (4 atoms, 3,960 k-points): 16 s on 4 vCPUs (AMD EPYC).", "Together these used 11 vCPU-minutes."]}}